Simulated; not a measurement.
{"formula": "Ba2GaTiS5", "space_group": "Cmc2_1", "property": "band gap", "method": {"name": "HSE06, without phonons or spin–orbit coupling", "program": "dft", "known_error": "In our tests on 44 magnetic insulators of 3d metals, HSE06 missed the measured gap, mostly an edge of absorption, by 0.7 eV on average, and was usually too wide."}, "notes": ["HSE06's band edges were sought on its k-mesh, at points where the ground state's bands lie at or near their edges, and where its own levels pointed to a narrower gap. So a place that symmetry doesn't fix is usually taken from those bands, and is only rough.", "HSE06 can hold up moments and open a false gap in a compound that is really a metal, as many with one d electron or a mixed valence are.", "Coordinates of k are in the reciprocal axes of the conventional cell.", "The remaining notes are on the crystal's structure and ground state.", "r²SCAN+rVV10 can choose the wrong magnetic order, or give one to a crystal that really has none."], "values": {"band_gap_eV": 2.04, "gap_type": "indirect", "valence_top_at": "near k = (0.3, 0.5, 0.5)", "conduction_bottom_at": "Γ", "least_direct_gap_eV": 2.27, "least_direct_gap_at": "Γ", "sizes_of_the_largest_moments_within_atomic_spheres_μB": {"Ti": 0.8}}, "structure": {"cell": {"a": 3.944, "b": 17.7, "c": 12.508}, "sites": [["Ba", "4a", 0, 0.1211, 0], ["Ba", "4a", 0, 0.1352, 0.3802], ["Ga", "4a", 0, 0.4374, 0.2514], ["Ti", "4a", 0, 0.2118, 0.6675], ["S", "4a", 0, 0.0555, 0.6495], ["S", "4a", 0, 0.294, 0.0446], ["S", "4a", 0, 0.3122, 0.3061], ["S", "4a", 0, 0.343, 0.6859], ["S", "4a", 0, 0.5005, 0.4048]], "relaxed_in": "r²SCAN+rVV10", "starting_structure": "a calculated one from the Alexandria database"}, "ground_state": {"method": "r²SCAN+rVV10", "program": "dft", "energy_above_hull_meV_per_atom": 46, "band_gap_eV": 0.63, "magnetic_order": "antiferromagnetic"}, "run_times": {"this_property": ["HSE06 single point with band energies (18 atoms, 20 k-points, bands at 7 k-points, spin-polarised): 94 s on 16 vCPUs (AMD EPYC)."]}}